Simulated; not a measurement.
{"formula": "Li3Ca2TaSe6", "space_group": "C2/m", "property": "Bader charges", "method": {"name": "r²SCAN, with Bader's analysis of the density", "program": "our DFT code", "known_error": "In our tests on over 100 crystals, our DFT code's and VASP's mean charges of an element differed by 0.01 e in the median, and by about 0.3 e at most, in perchlorates, where our DFT code's match a calculation with all the electrons."}, "notes": ["A Bader charge is not an oxidation state: in a salt it's usually smaller, and in an alloy it also counts how the atoms share the space.", "Our own script averages the atoms' charges, and gives any maximum of the density on a bond between two like atoms of a non-metal or metalloid to those atoms.", "The values leave out spin–orbit coupling.", "The remaining notes are on the crystal's structure and ground state.", "The gap in r²SCAN is typically 20 to 30% too narrow, by our tests.", "With spin–orbit coupling a gap in r²SCAN is usually too narrow, so it needn't be nearer the real one than the gap without."], "structure": {"cell": {"a": 6.947, "b": 12.173, "c": 6.746, "beta": 109.41}, "sites": [["Li", "2a", 0, 0, 0], ["Li", "4g", 0, 0.3545, 0], ["Ca", "4h", 0, 0.1695, 0.5], ["Ta", "2d", 0, 0.5, 0.5], ["Se", "4i", 0.2718, 0, 0.7376], ["Se", "8j", 0.2293, 0.3508, 0.7477]], "relaxed_in": "r²SCAN", "starting_structure": "a calculated one from the Alexandria database"}, "values": {"mean_charges_e": {"Li": 0.9, "Ca": 1.48, "Ta": 2.06, "Se": -1.29}, "mean_basin_volumes_Å3": {"Li": 4.1, "Ca": 13.4, "Ta": 13.5, "Se": 36.1}}, "ground_state": {"method": "r²SCAN", "program": "our DFT code", "energy_above_hull_meV_per_atom": 38, "magnetic_order": "none"}, "run_times": {"this_property": ["Our DFT code, r²SCAN single point with Bader charges (12 atoms, 135 k-points): 37 s on 4 vCPUs (Intel Xeon)."]}}